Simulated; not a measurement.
{"formula": "CaIrGa3", "space_group": "I4mm", "property": "electric field gradients and quadrupole couplings", "method": {"name": "r²SCAN", "program": "dft", "known_error": "These runs use's own PAW data, which differ from the ground state's."}, "notes": ["The gradients are for atoms at rest. Vzz is the tensor's principal value of largest size. A coupling is the size of eQVzz/h, for the isotope's tabulated quadrupole moment Q (Stone, IAEA, INDC(NDS)-0833, 2021). A site's number counts its element's sites in the structure's order.", "Spin–orbit coupling is left out, which can move the gradients at and beside Ir. In our tests it moved some heavy elements' by next to nothing, and Bi's in Bi₂Se₃ by over half."], "caution": "Some of these results are doubtful; see the notes after them.", "values": {"sites": {"Ca": {"Vzz_1e21_V_per_m2": 2.49, "asymmetry": 0.0, "isotope": "43Ca", "quadrupole_coupling_size_MHz": 2.45, "highest_NQR_line_MHz": 0.526}, "Ir": {"Vzz_1e21_V_per_m2": -2.12, "asymmetry": 0.0, "Vzz_axis": "along c (towards a neighbouring Ga)", "isotope": "191Ir", "quadrupole_coupling_size_MHz": 41.8, "highest_NQR_line_MHz": 20.9}, "Ga1": {"Vzz_1e21_V_per_m2": -7.14, "asymmetry": 0.0, "isotope": "69Ga", "quadrupole_coupling_size_MHz": 29.5, "highest_NQR_line_MHz": 14.8}, "Ga2": {"Vzz_1e21_V_per_m2": 8.72, "asymmetry": 0.52, "isotope": "69Ga", "quadrupole_coupling_size_MHz": 36.1, "highest_NQR_line_MHz": 18.8}}}, "structure": {"cell": {"a": 4.247, "c": 10.659}, "sites": [["Ca", "2a", 0, 0, 0], ["Ir", "2a", 0, 0, 0.3738], ["Ga", "2a", 0, 0, 0.6002], ["Ga", "4b", 0, 0.5, 0.2539]], "relaxed_in": "r²SCAN", "starting_structure": "a calculated one from the Alexandria database"}, "ground_state": {"method": "r²SCAN", "program": "dft", "energy_above_hull_meV_per_atom": 88, "magnetic_order": "none"}, "notes_on_the_results": {"notes": ["By Löwdin's projections in the DFT code, Ir's d orbitals hold 8.20 electrons, and dxy + dx²−y² − (dxz + dyz)/2 − dz² is +0.10, with z along the axis of Vzz. These counts move charge from anions to cations, so they compare only between sites with like neighbours, and to about 0.03 electron. A positive imbalance makes Vzz more positive, but uneven p orbitals, which aren't counted, often outweigh it.", "The gradient at Ir is less sure than the known error says.", "At Ca, Ga1 and Ga2, a coarser mesh of k-points may change the gradient by up to a quarter, or by 0.04 × 10²¹ V/m² where it is small."]}, "run_times": {"this_property": ["r²SCAN single point with electric field gradients (5 atoms, 4,000 k-points): 66 s on 4 vCPUs (Intel Xeon).", "r²SCAN single point with electric field gradients on a coarser k-mesh as a check (5 atoms, 1,944 k-points): 15 s on 4 vCPUs (Intel Xeon).", "r²SCAN single point (5 atoms, 864 k-points): 15 s on 4 vCPUs (Intel Xeon).", "Together these used 6.4 vCPU-minutes."]}}